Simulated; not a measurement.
{"formula": "La3GaO6", "space_group": "Cmc2_1", "property": "point defect", "of": {"defect": "Ga vacancy"}, "method": {"name": "r²SCAN supercell at one k-point, searched from several starting structures in PBEsol, corrected for its size, and set against HSE06's band edges", "program": "VASP 6.6.1, with our DFT code for the band edges and the permittivity, and pydefect 0.10.1 for the correction", "known_error": "This sort of defect wasn't checked systematically, but donors' levels deeper than 0.1 eV were 0.4 eV from measured ones on average, and anion vacancies' 0.6 eV; formation energies were 0.5 eV off for Schottky and Frenkel pairs, nearly all in halides, and a like calculation of neutral oxygen vacancies was 0.8 eV off."}, "notes": ["Charges from +3 to −3 were calculated, in a supercell of 60 atoms whose images lie 9.5 Å apart. There, at one mean-value k-point, away from Γ, VASP relaxed 51 defect structures with PBEsol, and then, with r²SCAN, the best at each charge that the defect held. A relaxation stops, often at its first step in the second functional, once it is predicted to gain under 4 meV more in the first or 8 meV in the second, and that gain is counted. One that runs out of steps may have up to 50 meV left. The size correction (after Kumagai and Oba) uses a static permittivity of 16.4 to 18.5 by axis.", "Only the nearest neighbours are listed, so longer bonds may be left out.", "The remaining notes are on the crystal's structure and ground state.", "The gap in r²SCAN is typically 20 to 30% too narrow, by our tests."], "caution": "Some of these results are doubtful; see the notes after them.", "values": {"stable_charges": null, "transition_levels": null, "formation_energy_with_fermi_level_at_valence_band_top_eV": null, "formation_energy_with_fermi_level_in_mid_gap_eV": null}, "structure": {"cell": {"a": 9.404, "b": 11.829, "c": 5.684}, "sites": [["La", "4a", 0, 0.1053, 0], ["La", "8b", 0.1937, 0.3929, 0.0375], ["Ga", "4a", 0, 0.3085, 0.5752], ["O", "4a", 0, 0.286, 0.2537], ["O", "4a", 0, 0.4547, 0.6992], ["O", "8b", 0.1516, 0.2402, 0.7365], ["O", "8b", 0.159, 0.0114, 0.2719]], "relaxed_in": "r²SCAN", "starting_structure": "a calculated one from the Materials Project"}, "ground_state": {"method": "r²SCAN", "program": "our DFT code", "energy_above_hull_meV_per_atom": 0, "magnetic_order": "none"}, "notes_on_the_results": {"notes": ["The band edges are HSE06's, by our DFT code, 5.5 eV apart. Aligned by the mean electrostatic potential, HSE06's valence-band top lies 0.68 eV below r²SCAN's, and its conduction-band bottom 0.35 eV above r²SCAN's, whose gap is 4.45 eV with the supercell's settings. Unless it is said below, a deep level stays put while those edges move, so its depth changes by that edge's shift.", "The defect's levels aren't settled, since at a charge of +3 a run didn't finish or didn't settle.", "The study goes on without counting those runs of the defect, so none of the numbers below is settled. As the Fermi level rises through the gap, the defect's charge goes from +3 to +2, then +1, then −1, then −2, then −3. (+3/+2) lies 0.62 eV above the valence-band top and 4.86 eV below the conduction-band bottom. (+2/+1) lies 0.79 eV above the valence-band top and 4.69 eV below the conduction-band bottom. (+1/−1) lies 1.54 eV above the valence-band top and 3.94 eV below the conduction-band bottom. It takes more than one electron at once, but there the charge 0 lies 0.02 eV higher, so near that a negative U isn't shown. (−1/−2) lies 2.00 eV above the valence-band top and 3.48 eV below the conduction-band bottom. (−2/−3) lies 2.08 eV above the valence-band top and 3.40 eV below the conduction-band bottom.", "At a charge of −3, its 4 nearest O (at first 1.85 to 1.88 Å away) move about 0.45 Å outwards. At a charge of −2, with one unpaired electron and 69% of the atoms' spin on one O, its 4 nearest O (at first 1.85 to 1.88 Å away) move about 0.45 Å outwards. At a charge of −1, its 4 nearest O (at first 1.85 to 1.88 Å away) move by 0.4 to 0.6 Å outwards, and two O have formed a bond of 1.53 Å. At a charge of +1, one O atom nearby moves 1.7 Å, into the empty site, and then has 2 O at 1.46 Å. At a charge of +2, with one unpaired electron and 90% of the atoms' spin on four O, one O atom nearby moves 1.8 Å, into the empty site, and then has 2 O at 1.40 Å.", "Formation energy, not settled: 1.15 eV with the Fermi level in mid-gap (0.81 eV at the valence-band top and −7.07 eV at the conduction-band bottom), under the conditions of growth that favour the defect most, with a chemical potential, counted from the element at 0 K, of −4.15 eV for Ga, in equilibrium with O₂ gas at 1000 K and 1 bar and solid La₂O₃ from the Materials Project. Under the conditions that favour it least, it costs 4.15 eV more. Where the energy is below zero, the defect would form until it had moved the Fermi level.", "At a charge of −2 the defect can capture an electron from the conduction-band bottom, which frees 3.40 eV. Its luminescence isn't settled, since its levels aren't, so these numbers are only for information. The atoms then move, by 3.4 amu^½ Å in mass-weighted distance, and give 1.45 eV to phonons, so the emission peaks at 1.95 eV. Of that relaxation, 0.37 eV is the correction for the cell's size, mostly for the ions' polarisation beyond it. The motion and its forces are only those within the cell. By the forces that set off that motion, the phonons' mean energy is 45 meV, and so the Huang–Rhys factor is 33. That makes the band 0.60 eV wide at half its height in the cold, and 0.72 eV at 300 K. The two states' parabolas cross 0.65 eV up, which is the classical barrier to capture without light. Any error in HSE06's gap passes into these energies.", "At a charge of +3 at least one starting structure didn't settle, or rearranged the whole cell, and is left out. At a charge of −1 or above, the vacancy's holes can bond the anions around it in many ways. So further starting structures brought those anions together, or moved one towards the empty site. The most promising new structures, if any, were also relaxed in r²SCAN, and count where it finds them clearly lower. A still lower one isn't ruled out. Much of the conduction-band bottom lies on La, whose 4f levels r²SCAN misplaces, so the defect's levels are less sure than usual."]}, "run_times": {"this_property": ["Our DFT code, r²SCAN single point (20 atoms, 32 k-points): 17 s on 4 vCPUs (AMD EPYC).", "Our DFT code, HSE06 single point with band energies (20 atoms, 16 k-points, bands at 1 k-point): 1.8 min on 16 vCPUs (AMD EPYC).", "Our DFT code, r²SCAN single point with band energies (20 atoms, 54 k-points, bands at 4 k-points): 24 s on 4 vCPUs (AMD EPYC).", "Our DFT code, r²SCAN DFPT Γ-point phonons, permittivity and Born charges with their ground state (20 atoms, 32 k-points, further k-points of its own for the field's response): 55 s on 16 vCPUs (AMD EPYC).", "pydefect, finite-size charge corrections, 56 runs: 2 to 3 s each on 4 vCPUs, summing to 2.5 min.", "Its runs, timed or not, include those on the perfect crystal, and any on an element, but not those behind its hull of competing phases."]}}